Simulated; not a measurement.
{"formula": "Hf5ZrN3", "space_group": "C2/m", "property": "electric field gradients and quadrupole couplings", "method": {"name": "r²SCAN", "program": "dft", "known_error": "In our tests on 74 crystals, 83 quadrupole couplings of various elements lay typically 10% from the measured ones, and within 25% four times in five, though small ones can be far off."}, "notes": ["Spin–orbit coupling is left out, which can move the gradients at and beside Hf. In our tests it moved some heavy elements' by next to nothing, and Bi's in Bi₂Se₃ by over half."], "caution": "Some of these results are doubtful; see the notes after them.", "values": {"sites": null}, "structure": {"cell": {"a": 9.995, "b": 7.527, "c": 8.25, "beta": 116.04}, "sites": [["Hf", "4g", 0, 0.2957, 0], ["Hf", "4i", 0.2355, 0, 0.0314], ["Hf", "4i", 0.4315, 0, 0.6362], ["Hf", "8j", 0.1663, 0.2041, 0.6673], ["Zr", "4i", 0.0991, 0, 0.3035], ["N", "2a", 0, 0, 0], ["N", "2c", 0, 0, 0.5], ["N", "4i", 0.333, 0, 0.8335], ["N", "4i", 0.3362, 0, 0.3339]], "relaxed_in": "r²SCAN", "starting_structure": "a calculated one from the Alexandria database"}, "ground_state": {"method": "r²SCAN", "program": "dft", "energy_above_hull_meV_per_atom": 12, "magnetic_order": "none"}, "notes_on_the_results": {"notes": ["The gradients are for atoms at rest. Vzz is the tensor's principal value of largest size, in 10²¹ V/m², and η its asymmetry. C_Q is the size of eQVzz/h, for ¹⁴N, which has spin 1 and Q = +20.44 mb (Stone, IAEA, INDC(NDS)-0833, 2021). A site's number counts its element's sites in the structure's order. None is given as a value, since a gradient at N didn't settle.", "At N1, Vzz = +0.43 towards a neighbouring Hf and η = 0.50, so ¹⁴N has C_Q = 0.211 MHz and its highest NQR line at 0.185 MHz. A coarser mesh of k-points changes it by 6%.", "At N2, Vzz = −0.48 towards a neighbouring Zr and η = 0.08, so ¹⁴N has C_Q = 0.238 MHz and its highest NQR line at 0.183 MHz. A coarser mesh of k-points changes it by 8%.", "The gradient at N3 didn't settle, since its Vzz of about +0.13 changes by 0.04 on a coarser mesh of k-points.", "At N4, Vzz = −0.27 along b (towards a neighbouring Hf) and η = 0.82, so ¹⁴N has C_Q = 0.133 MHz and its highest NQR line at 0.127 MHz. A coarser mesh of k-points changes it by 14%.", "By Löwdin's projections, N1's p orbital along the axis of Vzz holds 1.39 electrons, and the two across it 1.39 each on average; N2's p orbital along the axis of Vzz holds 1.39 electrons, and the two across it 1.40 each on average; N4's p orbital along the axis of Vzz holds 1.40 electrons, and the two across it 1.39 each on average. These counts move charge from anions to cations, so they compare only between sites with like neighbours, and to about 0.03 electron. In our tests an imbalance of under 0.2 electron followed the gradient poorly.", "Vzz at other sites: Hf1 +21.1, Hf2 +20.1, Hf3 +19.6, Hf4 +21.7, Zr +9.28.", "At another element's site that isn't called unsure, a coarser mesh of k-points may change the gradient by up to a quarter, or by 0.04 × 10²¹ V/m² where it is small."]}, "run_times": {"this_property": ["r²SCAN single point with electric field gradients, 2 runs (18 atoms): 25 s (320 k-points) and 62 s (700 k-points) on 16 vCPUs (AMD EPYC).", "r²SCAN single point (18 atoms, 320 k-points): 37 s on 16 vCPUs (AMD EPYC).", "Together these used 33 vCPU-minutes."]}}